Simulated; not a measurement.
{"material": "amorphous Al₅₉Si₄₁ oxynitride with 12% N", "family": "amorphous high-κ oxides", "design": {"base": "Al", "second": "Si", "second_percent": 41, "third": null, "third_percent": 0, "fourth": null, "fourth_percent": 0, "nitrogen": 12}, "nominal_atomic_percent": {"Al": 22.62, "N": 7.4, "O": 54.26, "Si": 15.72}, "method": "One cell of this glass, which learned potentials quenched from the melt and DFT then relaxed. One cell's values scatter about the glass's. Springs kept the hot anions from pairing. So fast a quench leaves more disorder than a real glass has, and the composition may really crystallise or unmix. VASP then calculated the cells in r²SCAN+rVV10 at one k-point, without spin. A cell counts as relaxed if no force is over 0.15 eV/Å. A learned potential proposes how the ions follow a strain or a field, and directions in which it slides are pinned. That can leave one cell's modulus a fifth too high. The moduli are Voigt's averages, an upper bound. Neighbours are counted within 1.32 times the cation's usual distance to its three nearest anions, and their means are over the cations. The mean bond length averages each kind of bond's median. The formation energy is from the elements' crystals and molecules, whose runs had their own cutoff and k-meshes, with no correction. The electrons' responses are plain r²SCAN's. The spectrum is of independent electrons on a finer mesh, with the empty bands raised by HSE06's shift. Tauc's line is fitted where α is 30,000 to 200,000 per cm, and no gap is given where it ends well below the cells' lowest transitions. The index is at 633 nm, from ε∞ in a finite field, with that spectrum's dispersion.", "check_against_measurements": {"summary": "Against measurements on dense films and bulk glasses of oxides and oxynitrides, this method's mean error, and its root-mean-square error in a change, were: density 1% low and 5% (45 cases); Young's modulus 18% low and 21% (29 cases); index 1% high and 3% (34 cases); dielectric constant κ 3% low and 37% (76 cases); Tauc gap 13% low and 23% (31 cases, and 1 with no value). Over amorphous materials of all sorts, they were 1% high and 2% for 50 bond lengths, and 1% high and 13% for 53 coordination numbers. No formation energy or thermal conductivity was compared.", "properties": {"density": {"bar": "met", "least_change_taken_as_resolved": "12%"}, "Young's modulus": {"bar": "missed, with an error in a change of 21% (23% among films), against a bar of 11% and 64% for predicting no change", "least_change_taken_as_resolved": "26%"}, "refractive index": {"bar": "missed, with an error in a change of 4.1% among films, against a bar of 3.5% and 19% for predicting no change", "least_change_taken_as_resolved": "7%"}, "dielectric constant κ": {"bar": "missed, with an error in a change of 37% (45% among films), against a bar of 15% and 90% for predicting no change", "least_change_taken_as_resolved": "57%"}, "Tauc gap": {"bar": "missed, with an error in a change of 23%, against a bar of 9% and 39% for predicting no change", "least_change_taken_as_resolved": "26%"}, "mean bond length": {"bar": "missed, with an error in a change of 2.7% among films, against a bar of 2% and 22% for predicting no change", "least_change_taken_as_resolved": "4%"}, "mean coordination number": {"bar": "missed, with an error in a change of 13% (15% among films), against a bar of 10% and 69% for predicting no change", "least_change_taken_as_resolved": "17%"}}}, "atoms_in_the_cell": {"Al": 22, "N": 8, "O": 53, "Si": 16}, "density_g_per_cm3": 2.671, "youngs_modulus_gpa": 115.132, "mean_coordination": 4.184, "mean_bond_length_angstrom": 1.744, "formation_energy_ev_per_atom": -2.796, "static_dielectric_constant": 5.787, "refractive_index": 1.621, "tauc_gap_ev": 5.643, "bulk_modulus_gpa": 78.899, "shear_modulus_gpa": 45.804, "electronic_dielectric_constant": 2.586, "hse06_gap_between_levels_at_gamma_ev": 4.443, "failures": [], "structure_from_the_learned_potential": {"cubic_cell_side_angstrom": 10.766, "positions_angstrom": {"Al": [[9.95, 9.627, 3.863], [4.786, 7.399, 4.822], [4.921, 6.023, 7.603], [1.859, 0.91, 6.185], [6.371, 0.651, 3.799], [4.049, 8.861, 10.325], [10.061, 0.077, 9.884], [1.186, 0.404, 3.156], [10.165, 1.187, 7.452], [4.843, 3.052, 6.956], [5.747, 8.897, 7.745], [6.538, 7.057, 10.341], [9.063, 1.865, 2.813], [6.086, 8.667, 2.048], [5.255, 2.521, 10.117], [7.892, 2.149, 5.806], [5.414, 0.45, 6.182], [3.896, 6.817, 1.232], [6.59, 5.927, 2.538], [3.716, 0.667, 8.738], [1.546, 5.018, 0.762], [1.643, 9.72, 8.142]], "N": [[8.121, 1.702, 1.218], [10.661, 2.911, 8.199], [2.78, 5.635, 2.021], [8.366, 5.697, 2.245], [4.82, 10.424, 7.598], [7.03, 3.316, 9.757], [3.716, 3.296, 3.354], [1.558, 3.328, 0.132]], "O": [[0.209, 1.21, 5.94], [5.914, 0.878, 10.639], [2.978, 9.869, 9.474], [3.444, 1.412, 10.412], [7.469, 9.067, 7.423], [10.249, 5.832, 4.162], [9.032, 8.751, 2.712], [6.709, 10.312, 5.256], [4.581, 2.343, 8.507], [8.499, 0.725, 6.734], [5.245, 7.51, 6.596], [1.306, 7.277, 5.344], [1.802, 4.776, 4.549], [9.804, 3.369, 3.161], [6.257, 5.899, 8.914], [0.141, 5.193, 6.621], [4.481, 8.647, 1.31], [6.059, 7.506, 3.416], [8.721, 4.933, 8.129], [10.67, 10.383, 8.327], [10.194, 0.521, 3.153], [9.527, 9.965, 0.437], [4.739, 0.835, 4.495], [7.35, 8.304, 0.78], [3.173, 7.32, 10.462], [5.729, 1.789, 2.411], [9.61, 3.415, 10.595], [3.437, 2.353, 6.027], [9.231, 9.349, 5.379], [8.827, 1.209, 9.395], [1.465, 7.995, 8.452], [8.08, 5.878, 10.389], [0.592, 1.257, 10.296], [1.217, 5.812, 10.0], [6.184, 2.07, 6.254], [7.825, 1.627, 4.092], [5.549, 8.319, 9.47], [1.948, 0.901, 1.73], [4.796, 3.509, 0.733], [6.09, 4.354, 2.949], [5.652, 6.381, 1.015], [3.323, 6.083, 8.24], [6.58, 10.366, 2.326], [2.238, 1.083, 4.368], [8.983, 3.399, 6.121], [9.812, 7.447, 0.505], [10.615, 5.245, 1.49], [2.179, 0.782, 7.884], [3.514, 8.571, 4.508], [1.907, 9.739, 6.265], [1.02, 9.449, 3.824], [4.166, 5.87, 4.345], [5.298, 4.636, 6.729]], "Si": [[8.973, 8.674, 1.127], [3.099, 4.961, 3.57], [8.32, 2.391, 10.404], [0.25, 2.926, 9.854], [0.71, 5.771, 5.23], [3.567, 2.024, 4.432], [9.716, 4.931, 2.954], [2.05, 1.718, 0.36], [1.994, 8.704, 5.014], [7.509, 4.811, 9.171], [6.635, 0.945, 1.268], [5.076, 3.33, 2.282], [9.865, 4.109, 7.272], [8.063, 9.958, 6.251], [2.194, 6.77, 9.16], [9.236, 5.984, 0.828]]}}, "structure_relaxed_by_dft": {"cubic_cell_side_angstrom": 10.758, "positions_angstrom": {"Al": [[9.947, 9.617, 3.859], [4.789, 7.396, 4.826], [4.924, 6.017, 7.595], [1.85, 0.911, 6.178], [6.37, 0.641, 3.797], [4.039, 8.861, 10.32], [10.055, 0.08, 9.872], [1.197, 0.397, 3.145], [10.152, 1.199, 7.451], [4.86, 3.055, 6.944], [5.746, 8.887, 7.748], [6.526, 7.049, 10.34], [9.063, 1.858, 2.805], [6.079, 8.66, 2.051], [5.231, 2.511, 10.11], [7.893, 2.14, 5.793], [5.4, 0.447, 6.178], [3.892, 6.814, 1.237], [6.585, 5.917, 2.554], [3.709, 0.671, 8.726], [1.537, 5.025, 0.766], [1.64, 9.72, 8.134]], "N": [[8.117, 1.7, 1.211], [10.66, 2.923, 8.195], [2.772, 5.636, 2.023], [8.36, 5.697, 2.246], [4.816, 10.412, 7.602], [7.013, 3.308, 9.746], [3.709, 3.293, 3.348], [1.55, 3.332, 0.143]], "O": [[0.203, 1.229, 5.938], [5.907, 0.87, 10.623], [2.959, 9.875, 9.484], [3.448, 1.432, 10.392], [7.469, 9.052, 7.431], [10.238, 5.829, 4.169], [9.026, 8.743, 2.709], [6.707, 10.301, 5.257], [4.581, 2.342, 8.489], [8.493, 0.724, 6.733], [5.245, 7.504, 6.597], [1.312, 7.27, 5.346], [1.797, 4.764, 4.555], [9.807, 3.363, 3.15], [6.24, 5.895, 8.913], [0.139, 5.206, 6.63], [4.47, 8.639, 1.311], [6.053, 7.503, 3.422], [8.71, 4.939, 8.125], [10.664, 10.378, 8.315], [10.195, 0.512, 3.137], [9.511, 9.958, 0.425], [4.739, 0.826, 4.486], [7.341, 8.294, 0.776], [3.175, 7.311, 10.449], [5.729, 1.783, 2.409], [9.596, 3.426, 10.584], [3.455, 2.351, 6.023], [9.238, 9.343, 5.381], [8.829, 1.216, 9.374], [1.486, 7.991, 8.431], [8.065, 5.868, 10.387], [0.588, 1.26, 10.293], [1.208, 5.805, 9.985], [6.184, 2.064, 6.239], [7.827, 1.612, 4.084], [5.537, 8.313, 9.47], [1.969, 0.908, 1.73], [4.788, 3.508, 0.73], [6.09, 4.342, 2.96], [5.648, 6.378, 1.03], [3.324, 6.055, 8.23], [6.575, 10.355, 2.321], [2.236, 1.081, 4.367], [8.969, 3.4, 6.121], [9.802, 7.439, 0.494], [10.606, 5.247, 1.494], [2.177, 0.788, 7.873], [3.52, 8.57, 4.511], [1.893, 9.739, 6.257], [1.027, 9.439, 3.816], [4.159, 5.869, 4.354], [5.327, 4.638, 6.72]], "Si": [[8.962, 8.666, 1.122], [3.091, 4.962, 3.569], [8.307, 2.391, 10.39], [0.249, 2.937, 9.851], [0.708, 5.767, 5.232], [3.567, 2.02, 4.426], [9.704, 4.929, 2.956], [2.049, 1.725, 0.356], [1.995, 8.698, 5.01], [7.495, 4.804, 9.165], [6.63, 0.942, 1.262], [5.072, 3.324, 2.281], [9.857, 4.113, 7.271], [8.061, 9.945, 6.255], [2.198, 6.759, 9.15], [9.224, 5.975, 0.826]]}}, "run_times": ["melt and quench on the learned potential PET-MAD-S 1.6 (with VASP's single points, to correct its pressure), 6 runs (99 to 102 atoms): 2,600 to 6,880 s each on 4 vCPUs (AMD EPYC, Intel Xeon).", "r²SCAN+rVV10 relaxation in VASP, 6 runs (99 to 102 atoms): 259 to 756 s each on 16 vCPUs (AMD EPYC).", "r²SCAN response to a field in VASP, 4 runs (99 to 102 atoms): 420 to 852 s each on 16 vCPUs (AMD EPYC, Intel Xeon).", "r²SCAN+rVV10 force constants in VASP, 4 runs (99 to 102 atoms): 314 to 1,245 s each on 16 vCPUs (AMD EPYC, Intel Xeon).", "r²SCAN+rVV10 elastic constants in VASP, with no result: 636 s on 16 vCPUs (Intel Xeon).", "HSE06 levels in VASP, 4 runs (99 to 102 atoms): 82 to 115 s each on 16 vCPUs (AMD EPYC, Intel Xeon).", "r²SCAN optical spectrum in VASP, 4 runs (99 to 102 atoms): 311 to 690 s each on 16 vCPUs (AMD EPYC, Intel Xeon).", "r²SCAN+rVV10 elastic constants in VASP, 5 runs (99 to 102 atoms): 588 to 820 s each on 16 vCPUs (AMD EPYC, Intel Xeon)."]}